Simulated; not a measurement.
{"formula": "CaLa2Cu9", "space_group": "R-3m", "property": "electric field gradients and quadrupole couplings", "method": {"name": "r²SCAN", "program": "dft", "known_error": "In our tests on 74 crystals, 83 quadrupole couplings of various elements lay typically 10% from the measured ones, and within 25% four times in five, though small ones can be far off."}, "notes": ["The gradients are for atoms at rest. Vzz is the tensor's principal value of largest size. A coupling is the size of eQVzz/h, for the isotope's tabulated quadrupole moment Q (Stone, IAEA, INDC(NDS)-0833, 2021). A site's number counts its element's sites in the structure's order."], "caution": "Some of these results are doubtful; see the notes after them.", "structure": {"cell": {"a": 5.19, "c": 25.388}, "sites": [["Ca", "3a", 0, 0, 0], ["La", "6c", 0, 0, 0.1424], ["Cu", "3b", 0, 0, 0.5], ["Cu", "6c", 0, 0, 0.3315], ["Cu", "18h", 0.1635, 0.8365, 0.4118]], "relaxed_in": "r²SCAN", "starting_structure": "a calculated one from the Alexandria database"}, "values": {"sites": {"Ca": {"Vzz_1e21_V_per_m2": 3.42, "asymmetry": 0.0, "isotope": "43Ca", "quadrupole_coupling_size_MHz": 3.37, "highest_NQR_line_MHz": 0.723}, "La": {"Vzz_1e21_V_per_m2": -6.56, "asymmetry": 0.0, "isotope": "139La", "quadrupole_coupling_size_MHz": 32.7, "highest_NQR_line_MHz": 7.0}, "Cu1": {"Vzz_1e21_V_per_m2": -4.56, "asymmetry": 0.0, "Vzz_axis": "along c", "isotope": "63Cu", "quadrupole_coupling_size_MHz": 24.2, "highest_NQR_line_MHz": 12.1}, "Cu2": {"Vzz_1e21_V_per_m2": -2.91, "asymmetry": 0.0, "Vzz_axis": "along c", "isotope": "63Cu", "quadrupole_coupling_size_MHz": 15.5, "highest_NQR_line_MHz": 7.75}, "Cu3": {"Vzz_1e21_V_per_m2": 5.18, "asymmetry": 0.63, "Vzz_axis": "at right angles to c", "isotope": "63Cu", "quadrupole_coupling_size_MHz": 27.5, "highest_NQR_line_MHz": 14.6}}}, "ground_state": {"method": "r²SCAN", "program": "dft", "energy_above_hull_meV_per_atom": 53, "magnetic_order": "none"}, "notes_on_the_results": {"notes": ["By Löwdin's projections, Cu1's d orbitals hold 9.70 electrons, and dxy + dx²−y² − (dxz + dyz)/2 − dz² is −0.02, with z along the axis of Vzz; Cu2's d orbitals hold 9.78 electrons, and dxy + dx²−y² − (dxz + dyz)/2 − dz² is +0.02, with z along the axis of Vzz; Cu3's d orbitals hold 9.74 electrons, and dxy + dx²−y² − (dxz + dyz)/2 − dz² is +0.01, with z along the axis of Vzz. These counts move charge from anions to cations, so they compare only between sites with like neighbours, and to about 0.03 electron. A positive imbalance makes Vzz more positive, but uneven p orbitals, which aren't counted, often outweigh it.", "At Ca and La, a coarser mesh of k-points may change the gradient by up to a quarter, or by 0.04 × 10²¹ V/m² where it is small."]}, "run_times": {"this_property": ["r²SCAN single point with electric field gradients (12 atoms, 864 k-points): 26 s on 16 vCPUs (Intel Xeon).", "r²SCAN single point with electric field gradients (12 atoms, 500 k-points): 57 s on 4 vCPUs (Intel Xeon).", "r²SCAN single point (12 atoms, 500 k-points): 80 s on 4 vCPUs (Intel Xeon).", "Together these used 16 vCPU-minutes."]}}